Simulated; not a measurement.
{"formula": "La4As3", "space_group": "I-43d", "property": "surface energy and work function", "of": {"face": "(2 1 1)", "terminations": ["La, with La at 0.51 Å and As at 0.98 Å beneath it as cut", "La, with As at 1.02 Å beneath it as cut"]}, "method": {"name": "r²SCAN+rVV10 on a slab", "program": "dft", "known_error": "In our r²SCAN tests, work functions were 0.2 eV too low on average and up to 0.7 (37 faces of 16 crystals), and five elements' mean surface energies within 21% of measurement; compounds' are untested."}, "notes": ["The surface stress is rough: in our test on one face of a metal, it went from 0.8 to 1.9 N/m with the mesh and the thickness.", "The cut breaks 19.4 La–As (3.03 to 3.34 Å) and 13.6 La–La (3.57 to 3.98 Å) bonds per nm², for the two new faces together.", "The slab's two sides differ, so its energy and stress are their means, and any pair of numbers is in the order of the terminations.", "The slab is bare and stoichiometric. A learned potential (PET-OMat) chose its cut and starting positions, from which r²SCAN+rVV10 relaxed it, with its middle held. A reconstruction may have been missed, and no other thickness was tried."], "structure": {"cell": {"a": 9.18}, "sites": [["La", "16c", 0.0678, 0.0678, 0.0678], ["As", "12a", 0.375, 0, 0.25]], "relaxed_in": "r²SCAN+rVV10", "starting_structure": "a calculated one from the Materials Project", "slab": {"atoms": 42, "thickness_A": 11.2, "surface_cell": {"a": 7.95, "b": 12.98, "gamma": 90.0}}}, "values": {"mean_surface_energy_J_per_m2": 1.09, "work_function_eV": [2.49, 1.88], "mean_tensile_surface_stress_averaged_over_directions_N_per_m": 0.7, "outer_atoms_move_out_from_slab_middle_A": [{"La": -0.25}, {"La": -0.24}]}, "ground_state": {"method": "r²SCAN+rVV10", "program": "dft", "energy_above_hull_meV_per_atom": 21, "magnetic_order": "none"}, "notes_on_the_results": {"notes": ["Another cut of this face gives 1.13 J/m², as the mean of its two sides."]}, "run_times": {"this_property": ["The learned potential PET-OMat, first guess at the structure, which DFT may not use (14 atoms): 10 s on 4 vCPUs (AMD EPYC).", "The learned potential PET-OMat, screening and relaxations of candidate slabs, 3 runs (at most 112 atoms): from 55 s (1 face) to 2.7 min (8 faces) on 16 vCPUs (AMD EPYC), summing to 4.8 min.", "r²SCAN+rVV10 relaxation in a fixed cell, 7 runs (cell with vacuum): from 76 s (28 atoms, 25 k-points, 5 steps) to 14 min (84 atoms, 10 k-points, 6 steps) on 16 vCPUs (AMD EPYC), summing to 35 min.", "r²SCAN+rVV10 single point, 13 runs: from 35 s (14 atoms, 490 k-points) to 10 min (84 atoms, 21 k-points, cell with vacuum) on 16 vCPUs (AMD EPYC), summing to 41 min.", "Together these used 21 vCPU-hours.", "These runs were for 7 cuts of its faces together."]}}